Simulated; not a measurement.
{"formula": "Al(HPO4)(H2PO4)·H2O", "space_group": "P2_1/c", "property": "effective masses", "method": {"name": "r²SCAN+rVV10 without spin–orbit coupling or phonons, as the bare bands' conductivity masses, averaged over each edge's carriers at 300 K", "program": "The DFT code and BoltzTraP2 26.3.1", "known_error": "We have no test on bands as narrow as its holes', whose masses depend strongly on the functional, and whose real carriers often hop as small polarons, while in our tests the electrons' masses of 12 semiconductors were 8% off HSE06's."}, "notes": ["The layers lie in the bc plane.", "A carrier's mass is the harmonic mean over directions.", "The distance to the next band is the least at one k-point, among the states within 0.1 eV of the edge.", "Coordinates of k are in the reciprocal axes of the conventional cell.", "The remaining notes are on the crystal's structure and ground state.", "The gap in r²SCAN+rVV10 is typically 20 to 30% too narrow, by our tests."], "values": {"electron_mass_mₑ": 0.51, "electron_masses_by_direction_mₑ": {"at 2° from the normal to the bc plane": 0.49, "across that direction": 0.51}, "electron_mass_within_layers_mₑ": 0.51, "electron_density_of_states_mass_mₑ": 0.5, "effective_density_of_conduction_states_at_300_K_per_cm3": 8.9e+18, "conduction_bottom_at": "Γ", "distance_to_the_next_conduction_band_eV": 1.7, "hole_mass_mₑ": 10, "hole_masses_by_direction_mₑ": {"at 10° from c": 7.5, "along b": 8.9, "at 10° from the normal to the bc plane": 20}, "hole_mass_within_layers_mₑ": 8.3, "hole_density_of_states_mass_mₑ": 13, "effective_density_of_valence_states_at_300_K_per_cm3": 1.2e+21, "valence_top_at": "near k = (0, 0.25, 0)", "distance_to_the_next_valence_band_eV": 0.0}, "structure": {"cell": {"a": 7.753, "b": 9.117, "c": 9.281, "beta": 111.02}, "sites": [["Al", "4e", 0.1299, 0.2167, 0.435], ["H", "4e", 0.1187, 0.0902, 0.1365], ["H", "4e", 0.2326, 0.6144, 0.2389], ["H", "4e", 0.2585, 0.0371, 0.0632], ["H", "4e", 0.373, 0.7023, 0.5787], ["H", "4e", 0.442, 0.6445, 0.9283], ["P", "4e", 0.1331, 0.6193, 0.8667], ["P", "4e", 0.3785, 0.1023, 0.7668], ["O", "4e", 0.0306, 0.6518, 0.9732], ["O", "4e", 0.0818, 0.7184, 0.7265], ["O", "4e", 0.117, 0.0422, 0.3203], ["O", "4e", 0.1537, 0.103, 0.0454], ["O", "4e", 0.2844, 0.2016, 0.8439], ["O", "4e", 0.3498, 0.5641, 0.2932], ["O", "4e", 0.3425, 0.6564, 0.9702], ["O", "4e", 0.3395, 0.1378, 0.5982], ["O", "4e", 0.4065, 0.6134, 0.6463]], "relaxed_in": "r²SCAN+rVV10", "starting_structure": "a calculated one from the Materials Project"}, "ground_state": {"method": "r²SCAN+rVV10", "program": "dft", "energy_above_hull_meV_per_atom": 0, "magnetic_order": "none"}, "run_times": {"this_property": ["r²SCAN+rVV10 single point with band energies, 6 runs (68 atoms, 20 k-points): from 12 s (bands at 1 k-point) to 2.2 min (bands at 320 k-points) on 16 vCPUs (AMD EPYC), summing to 6.6 min.", "BoltzTraP2, band interpolation and Boltzmann transport (68 atoms, 13 bands, 491 irreducible k-points): 10 s on 4 vCPUs (Intel Xeon).", "Together these used 1.8 vCPU-hours."]}}